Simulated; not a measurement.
{"formula": "BaSn(AsO4)2", "space_group": "C2/m", "property": "dielectric response", "method": {"name": "r²SCAN perturbation theory, at 0 K", "program": "dft", "known_error": "In our tests against measurements, in r²SCAN, electronic permittivities of main-group and closed-shell compounds were typically 4% too high (65 crystals), and static ones under 20 were 4% off (85, mostly measured at room temperature)."}, "notes": ["The indices and the reflectance, at normal incidence, hold well below the gap and above the vibrations, and the polarisability is by Clausius and Mossotti's relation. A single permittivity is a mean over directions, and the single index and the reflectance follow from the mean electronic permittivity. The principal indices are listed lowest first, and the birefringence is their spread.", "Tensors have x along a and y in the plane of a and b, and a Born tensor is that of the atom at its site's listed position, with a row for each direction of the field. An element's sites are numbered in the structure's order.", "The listed frequencies are harmonic, at Γ and transverse, with each degenerate set given once. Stability away from Γ wasn't calculated.", "The values leave out spin–orbit coupling.", "The remaining notes are on the crystal's structure and ground state.", "The gap in r²SCAN is typically 20 to 30% too narrow, by our tests."], "structure": {"cell": {"a": 8.316, "b": 5.51, "c": 7.994, "beta": 94.67}, "sites": [["Ba", "2a", 0, 0, 0], ["Sn", "2c", 0, 0, 0.5], ["As", "4i", 0.3735, 0, 0.7067], ["O", "4i", 0.2425, 0, 0.5352], ["O", "4i", 0.3092, 0, 0.8977], ["O", "8j", 0.0078, 0.249, 0.3077]], "relaxed_in": "r²SCAN", "starting_structure": "a calculated one, made by putting other elements into a structure from the Materials Project or the Crystallography Open Database and relaxing it with the learned potential PET-OMat"}, "values": {"static_permittivity": 12.4, "electronic_permittivity": 3.05, "ionic_permittivity": 9.34, "refractive_index": 1.75, "principal_refractive_indices": [1.725, 1.756, 1.759], "birefringence": 0.034, "reflectance_below_the_gap": 0.074, "electronic_polarisability_Å3_per_formula_unit": 17.7, "static_permittivity_tensor": [[8.5, 0, -0.13], [0, 21.8, 0], [-0.13, 0, 6.84]], "electronic_permittivity_tensor": [[3.0, 0, -0.04], [0, 3.09, 0], [-0.04, 0, 3.06]], "born_charges_e": [{"site": "Ba", "mean": 2.76, "tensor": [[2.53, 0, 0.02], [0, 2.5, 0], [-0.44, 0, 3.23]]}, {"site": "Sn", "mean": 4.3, "tensor": [[4.45, 0, -0.9], [0, 4.63, 0], [0.67, 0, 3.82]]}, {"site": "As", "mean": 3.51, "tensor": [[3.4, 0, 0.45], [0, 3.86, 0], [-0.32, 0, 3.27]]}, {"site": "O1", "mean": -1.69, "tensor": [[-2.37, 0, -0.79], [0, -1.16, 0], [-0.63, 0, -1.54]]}, {"site": "O2", "mean": -1.63, "tensor": [[-1.65, 0, 0.32], [0, -1.33, 0], [0.47, 0, -1.91]]}, {"site": "O3", "mean": -1.86, "tensor": [[-1.43, -0.72, 0.23], [-0.7, -2.47, 0.35], [0.18, 0.31, -1.67]]}], "infrared_active_frequencies_cm-1": [41, 68, 113, 132, 177, 178, 225, 240, 307, 331, 342, 417, 455, 516, 773, 819, 871, 895], "permittivity_that_each_adds": [4.47, 0.66, 0.32, 0.77, 0.22, 0.32, 0.44, 0.68, 0.07, 0.2, 0.19, 0.25, 0.0, 0.2, 0.27, 0.17, 0.06, 0.09], "other_optical_frequencies_cm-1": [110, 131, 161, 168, 256, 303, 353, 379, 398, 430, 537, 755, 794, 880, 926], "highest_polar_longitudinal_frequency_cm-1": 950}, "ground_state": {"method": "r²SCAN", "program": "dft", "energy_above_hull_meV_per_atom": 0, "magnetic_order": "none"}, "notes_on_the_results": {"notes": ["Of the 9.34 that the ions add to the mean permittivity, 4.47 comes from the vibration at 41 cm⁻¹ (kinetic energy 62% Ba and 26% O) and 0.77 from that at 132 cm⁻¹ (59% Ba, 23% O and 15% As). The polar vibrations' mean frequency, weighted by what each adds and taken over inverse squares, is 57 cm⁻¹.", "The lowest optical vibration's kinetic energy is 62% Ba and 26% O, and the highest one's 81% O and 19% As.", "The structure's symmetry forbids piezoelectricity."]}, "run_times": {"this_property": ["r²SCAN DFPT Γ-point phonons, permittivity and Born charges with their ground state (12 atoms, 48 k-points, further k-points of its own for the field's response): 28 s on 16 vCPUs (AMD EPYC)."]}}